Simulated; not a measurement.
{"formula": "V2MoO8", "space_group": "Cmm2", "property": "orbital make-up of the electronic states", "method": {"name": "r²SCAN+rVV10, with Löwdin's projections of the states", "program": "our DFT code", "known_error": "In our tests on 61 crystals, our DFT code and VASP agreed within 0.05 eV on a centre and 1 point on a share nine times in ten, but another choice of orbitals often changes a share by 10 to 60% of itself, and typically moves a centre by 0.1 eV, or by 0.3 for an early metal's d and 0.7 for a metal's p."}, "notes": ["Our DFT code projects the states on free atoms' orbitals, made orthogonal by Löwdin's method, and our own script averages over energy, so counts and shares are approximate.", "A shell's centre is the mean energy of the middle 80% of its filled states, over all its element's atoms, and its marks are the means around their 10% and 90% points. Its count includes its share of the bonds, so a formally empty shell has one too.", "What a shell has below the lowest energy that is counted, as in the 2s bands of N, O and F, is left out, so its count can be short.", "Energies are from the valence-band top, and states are counted down to −12 eV. A shell may have gaps between its marks, so its centre is a mean and needn't be a level. Weight in a distant band can pull a mark far out, and the centre too.", "The shares of the highest filled and the lowest empty state are means over any states that are degenerate with them. Those within 0.3 eV can differ, since a flatter band nearby can outweigh that state.", "The rest of the states lies in shells that aren't named, such as most elements' outer s, or in no orbital, as between the atoms. Most metals' empty p shells aren't projected on, so their neighbours' counts and shares take in part of that weight.", "The remaining notes are on the crystal's structure and ground state.", "A real form can lie above another if it is made at high pressure or temperature. DFT can also misrank two forms, as r²SCAN puts rutile above anatase, and hcp Co above bcc.", "The gap in r²SCAN+rVV10 is typically 20 to 30% too narrow, by our tests."], "values": {"filled_shells": {"V 3d": {"electrons_per_atom": 2.9, "centre_eV": -3.51, "lower_mark_eV": -5.1, "upper_mark_eV": -1.7}, "Mo 4d": {"electrons_per_atom": 3.3, "centre_eV": -4.86, "lower_mark_eV": -6.4, "upper_mark_eV": -3.0}, "O 2p": {"electrons_per_atom": 4.7, "centre_eV": -2.72, "lower_mark_eV": -5.2, "upper_mark_eV": -0.8}}, "shares_within_0.3_eV_of_the_valence_band_top_percent": {"O 2p": 98, "V 3d": 1, "the rest": 1}, "shares_within_0.3_eV_of_the_conduction_band_bottom_percent": {"Mo 4d": 46, "V 3d": 39, "O 2p": 14, "the rest": 1}, "shares_of_the_highest_filled_state_percent": {"O 2p": 99, "V 3d": 1, "the rest": 1}, "shares_of_the_lowest_empty_state_percent": {"Mo 4d": 44, "V 3d": 42, "O 2p": 14, "the rest": 1}}, "structure": {"cell": {"a": 3.64, "b": 19.148, "c": 4.061}, "sites": [["V", "4e", 0, 0.1878, 0], ["Mo", "2a", 0, 0, 0.0236], ["O", "2a", 0, 0, 0.6059], ["O", "2b", 0, 0.5, 0.1215], ["O", "4e", 0, 0.0978, 0.0991], ["O", "4e", 0, 0.1869, 0.6099], ["O", "4e", 0, 0.291, 0.0839]], "relaxed_in": "r²SCAN+rVV10", "starting_structure": "a calculated one from the Materials Project"}, "ground_state": {"method": "r²SCAN+rVV10", "program": "our DFT code", "energy_above_hull_meV_per_atom": 44, "magnetic_order": "none"}, "notes_on_the_results": {"notes": ["The remaining notes are on the crystal's structure and ground state.", "Another structure of this formula, one from the Materials Project in space group Cm, lies 17 meV per atom below the crystal."]}, "run_times": {"this_property": ["Our DFT code, r²SCAN+rVV10 single point with density of states (11 atoms, 294 k-points, 3,584-point k-mesh for the density of states): 24 s on 16 vCPUs (AMD EPYC)."]}}